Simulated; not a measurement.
{"formula": "Y2Cu2O2TeSe", "space_group": "P4mm", "property": "elastic stiffness", "method": {"name": "r²SCAN, from the stresses under strains of about 1% with the atoms relaxed, at 0 K", "program": "dft", "known_error": "In our tests of r²SCAN on semiconductors and insulators without moments, the bulk modulus was typically 6% from the measured one (167 crystals), and the shear modulus 4%, mostly too high (57)."}, "notes": ["The constants are the independent ones, in Voigt's notation, with x along a and y in the plane of a and b.", "The first three moduli are a polycrystal's, as Hill's means of Reuss's and Voigt's bounds, and they give the sound speeds and the Debye temperature. The hydrostatic bulk modulus is a single crystal's, in the limit of zero pressure. The minimum conductivity is Cahill's estimate of what vibrations alone would carry in the same solid fully disordered, at high temperature, and isn't the crystal's.", "An elastically stable crystal can still have unstable vibrations.", "The values leave out spin–orbit coupling.", "The remaining notes are on the crystal's structure and ground state.", "r²SCAN puts Cu's and Ag's filled d levels too high, so such a compound's gap is typically 0.6 to 1.1 eV too narrow, and can close.", "With spin–orbit coupling a gap in r²SCAN is usually too narrow, so it needn't be nearer the real one than the gap without."], "structure": {"cell": {"a": 3.929, "c": 9.057}, "sites": [["Y", "1a", 0, 0, 0], ["Y", "1b", 0.5, 0.5, 0.241], ["Cu", "2c", 0.5, 0, 0.6492], ["O", "2c", 0.5, 0, 0.1207], ["Te", "1a", 0, 0, 0.4505], ["Se", "1b", 0.5, 0.5, 0.8176]], "relaxed_in": "r²SCAN", "starting_structure": "a calculated one from the Open Quantum Materials Database"}, "values": {"bulk_modulus_GPa": 86.4, "shear_modulus_GPa": 35.6, "young_modulus_GPa": 93.9, "poisson_ratio": 0.32, "elastically_stable": true, "elastic_constants_GPa": {"C11": 181, "C12": 46.9, "C13": 55.9, "C33": 113, "C44": 22.3, "C66": 44.0}, "density_g_per_cm3": 6.46, "hydrostatic_bulk_modulus_GPa": 84.7, "bulk_modulus_bounds_GPa": [84.7, 88.0], "shear_modulus_bounds_GPa": [32.4, 38.8], "universal_anisotropy_index": 1.0, "bulk_over_shear_modulus": 2.43, "young_moduli_along_x_y_z_GPa": [151, 151, 85.5], "linear_compressibilities_along_x_y_z_per_TPa": [2.93, 2.93, 5.96], "longitudinal_sound_speed_km_per_s": 4.55, "transverse_sound_speed_km_per_s": 2.35, "mean_sound_speed_km_per_s": 2.63, "debye_temperature_K": 302, "minimum_lattice_thermal_conductivity_W_per_m_K": 0.76}, "ground_state": {"method": "r²SCAN", "program": "dft", "energy_above_hull_meV_per_atom": 67, "magnetic_order": "none"}, "run_times": {"this_property": ["r²SCAN relaxation in a fixed cell for the elastic constants (8 atoms, 128 k-points, 5 steps): 14 s on 16 vCPUs (AMD EPYC).", "r²SCAN relaxation in a fixed cell for the elastic constants, 4 runs (8 atoms, 128 k-points): from 12 s (4 steps) to 19 s (5 steps) on 4 vCPUs (AMD EPYC), summing to 57 s.", "Together these used 7.5 vCPU-minutes."]}}